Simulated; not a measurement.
{"formula": "SiC", "space_group": "P6_3mc", "property": "point defect", "of": {"defect": "interstitial H"}, "method": {"name": "HSE06 supercell at one k-point, with the atoms relaxed from where r²SCAN left them after a search in PBEsol, and corrected for its size, with r²SCAN's changes of energy in a larger supercell of 156 atoms", "program": "VASP 6.6.1, with our DFT code for the band gap and the permittivities, and pydefect 0.10.1 for the correction", "known_error": "Hydrogen's levels were 0.09 eV from measured ones on average in eight semiconductors, though in wide gaps it came out deep where a shallow state is also seen; those tests had no larger supercell and no relaxation in the hybrid."}, "notes": ["Charges from +1 to −1 were calculated, in a supercell of 64 atoms whose images lie 9.6 Å apart. There, at one mean-value k-point, away from Γ, VASP relaxed eleven defect structures with PBEsol, and then, with r²SCAN, the best at each charge that the defect held. A relaxation stops, often at its first step in the second functional, once it is predicted to gain under 4 meV more in the first or 8 meV in the second, and that gain is counted. One that runs out of steps may have up to 50 meV left. The size correction (after Kumagai and Oba) uses a static permittivity of 9.6 to 10.7 by axis.", "Only the nearest neighbours are listed, so longer bonds may be left out.", "The remaining notes are on the crystal's structure and ground state.", "The gap in r²SCAN is typically 20 to 30% too narrow, by our tests."], "caution": "Some of these results are doubtful; see the notes after them.", "values": {"host_band_gap_eV": 3.16, "stable_charges": [1, -1], "transition_levels": [{"charges": "+1/-1", "above_valence_band_eV": 1.75, "below_conduction_band_eV": 1.41}]}, "structure": {"cell": {"a": 3.075, "c": 5.048}, "sites": [["Si", "2b", "1/3", "2/3", 0], ["C", "2b", "1/3", "2/3", 0.3758]], "relaxed_in": "r²SCAN", "starting_structure": "a measured one from the Crystallography Open Database"}, "ground_state": {"method": "r²SCAN", "program": "our DFT code", "energy_above_hull_meV_per_atom": 0, "magnetic_order": "none"}, "notes_on_the_results": {"notes": ["VASP then relaxed the perfect cell and three of the defect's structures in HSE06, on the same lattice. The perfect cell's atoms hardly moved. The valence-band top is the perfect cell's highest level, moved by r²SCAN's step from its k-point to the true top, and the gap of 3.2 eV is HSE06's by our DFT code.", "With r²SCAN, VASP also relaxed the states that are stable or nearly so in a larger supercell, of 156 atoms whose images lie 12.2 Å apart, and corrected them likewise. That changed their energies by +0.01 eV at +1, +0.01 eV at 0 and +0.02 eV at −1. HSE06 wasn't run in that cell, and its energies at those charges are given the same changes.", "As the Fermi level rises through the gap, the defect's charge goes from +1 to −1. (+1/−1) lies 1.75 eV above the valence-band top and 1.41 eV below the conduction-band bottom. It takes more than one electron at once (negative U), and there the charge 0 lies 0.53 eV higher.", "Counting from the valence-band top, the study from r²SCAN's energies, in the same gap, has (+1/−1) at 1.79 eV.", "At a charge of +1, it has 1 C at 1.11 Å. At a charge of −1, it has 3 Si at 1.78 Å.", "The defect's own relaxation in HSE06 gained 0.00 eV at +1, 0.00 eV at 0 and 0.00 eV at −1.", "From H₂ gas at 1000 K and 1 bar, whatever else that would form, H⁺ costs 1.43 eV with the Fermi level at the valence-band top.", "HSE06 often makes so wide a gap too narrow, by a few tenths of an eV or, in the widest, by over 2 eV, so levels may lie further from one edge or both than is given, and one just inside the true gap may be missed.", "Another form of this crystal is 4 meV per atom lower, so this one may be unstable to a distortion that this supercell can't hold.", "The remaining notes are on the crystal's structure and ground state.", "Another structure of this formula is level with the crystal within the error of its estimate. The estimate rests on a stored DFT result in VASP's r²SCAN, shifted by a fit to the scale of our DFT code's r²SCAN. Only the shift depends on a structure that a learned potential relaxed."]}, "run_times": {"this_property": ["Our DFT code, r²SCAN single point (4 atoms, 320 k-points): 3 s on 4 vCPUs (AMD EPYC).", "Our DFT code, HSE06 single point with band energies (4 atoms, 320 k-points, bands at 1 k-point): 7 s on 16 vCPUs (AMD EPYC).", "Our DFT code, r²SCAN single point with band energies (4 atoms, 600 k-points, bands at 4 k-points): 3 s on 4 vCPUs (AMD EPYC).", "Our DFT code, r²SCAN DFPT Γ-point phonons, permittivity and Born charges with their ground state (4 atoms, 320 k-points, 320-point k-mesh for the density and further k-points of its own for the field's response): 12 s on 4 vCPUs (AMD EPYC).", "pydefect, finite-size charge corrections, 15 runs: 2 to 3 s each on 4 vCPUs, summing to 35 s.", "Its runs, timed or not, include those on the perfect crystal, and the semilocal search for the defect's structures."]}}